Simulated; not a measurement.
{"formula": "V5Mo2Al2", "space_group": "P-1", "property": "relaxed structure and formation energy", "method": {"name": "r²SCAN", "program": "dft", "known_error": "On magnetic metals in our tests, it missed measured formation enthalpies by 0.08 eV per atom and volumes by 2% on average. Its competing phases and elements may have used any of our builds. Put on one zero, their energies agreed within 0.13 meV per atom in nine of ten, but about one magnetic run in fifty ended in another state."}, "notes": ["A learned potential took the relaxation's first steps, and DFT finished it. No distortion of lower symmetry was looked for, except any that an order of spins or orbitals brings, so the crystal may be unstable against one.", "The hull is built from a list of measured and predicted phases of these elements, in the same method. Most of those were relaxed by a learned potential and then loosely by DFT, which in a few left the potential's cell as it was.", "In our tests the cohesive energies of 22 transition metals missed by 0.4 eV per atom on average, and a compound carries its elements' errors in proportion.", "The states at the Fermi level are averaged over about 0.1 eV.", "A label such as V1 counts that element's sites, in the structure's order.", "The formation energy is relative to bcc V, bcc Mo and fcc Al.", "Our list of phases has no other structure of this formula, so none was compared."], "caution": "Some of these results are doubtful; see the notes after them.", "structure": {"cell": {"a": 2.618, "b": 6.666, "c": 7.534, "alpha": 78.64, "beta": 88.09, "gamma": 81.77}, "sites": [["V", "1a", 0, 0, 0], ["V", "2i", 0.128, 0.6665, 0.5564], ["V", "2i", 0.2174, 0.3324, 0.1087], ["Mo", "2i", 0.4339, 0.6641, 0.2218], ["Al", "2i", 0.3694, 0.9976, 0.6722]], "relaxed_in": "r²SCAN", "before_relaxation": {"source": "a calculated one from the Alexandria database", "space_group": "P-1", "cell": {"a": 2.644, "b": 6.695, "c": 7.547, "alpha": 78.41, "beta": 88.26, "gamma": 81.44}, "sites": [["V", "1a", 0, 0, 0], ["V", "2i", 0.1289, 0.6654, 0.5579], ["V", "2i", 0.2148, 0.3339, 0.1079], ["Mo", "2i", 0.437, 0.6637, 0.2234], ["Al", "2i", 0.3694, 0.9971, 0.6722]]}}, "values": {"formation_energy_eV_per_atom": -0.147, "energy_above_hull_meV_per_atom": 113, "cohesive_energy_eV_per_atom": 4.79, "band_gap_eV": 0.0, "states_at_fermi_level_per_eV_per_atom": 0.82, "unenhanced_sommerfeld_coefficient_mJ_per_K2_per_mol_of_atoms": 1.94, "density_g_per_cm3": 6.52, "volume_Å3_per_atom": 14.18, "magnetic_order": "antiferromagnetic", "kind_of_order_is_decided_in_this_method": false, "net_moment_μB_per_formula_unit": 0.0, "dimensions_of_bonding": 3, "is_polar": false, "nearest_neighbours_Å": {"V–Al": 2.6, "Mo–Mo": 2.62, "V–V": 2.62}, "neighbours": {"V1": "6 V (2 at 2.62, 2 at 2.65 and 2 at 3.01 Å), 4 Al (2 at 2.62 and 2 at 3.02 Å) and 4 Mo (2 at 2.65 and 2 at 3.05 Å)", "V2": "6 V at 2.62 to 3.10 Å, 4 Mo (2 at 2.62 to 2.63 and 2 at 3.02 to 3.16 Å) and 4 Al at 2.69 to 2.99 Å", "V3": "2 Al at 2.60 and 3.05 Å, 8 V (5 at 2.62 to 2.65 and 3 at 3.01 to 3.10 Å) and 4 Mo (2 at 2.62 to 2.66 and 2 at 3.02 to 3.06 Å)", "Mo": "2 Mo at 2.62 Å, 10 V (5 at 2.62 to 2.66 and 5 at 3.02 to 3.16 Å) and 2 Al at 2.66 and 3.06 Å", "Al": "8 V at 2.60 to 3.05 Å, 3 Al (2 at 2.62 and 1 at 2.66 Å) and 2 Mo at 2.66 and 3.06 Å"}, "lowest_mixture_of_other_formulas": [{"formula": "V3Al", "space_group": "Fm-3m", "share_of_atoms": 0.578, "formation_energy_eV_per_atom": -0.278, "structure_is_from": "our own calculations"}, {"formula": "VMo2Al", "space_group": "Ama2", "share_of_atoms": 0.311, "formation_energy_eV_per_atom": -0.269, "structure_is_from": "OQMD"}, {"formula": "V2Mo3", "space_group": "R-3m", "share_of_atoms": 0.111, "formation_energy_eV_per_atom": -0.137, "structure_is_from": "Alexandria"}], "energy_above_that_mixture_meV_per_atom": 113}, "notes_on_the_results": {"notes": ["The magnetic order is undecided, since the lowest states are too close to rank with confidence. Only some starts reach its moments, and DFT often gives such a metal moments that the real one lacks, so this one's may not be real."]}, "run_times": {"relaxation_and_ground_state": ["The learned potential PET-OMat, first guess at the structure, which DFT may not use (9 atoms): 12 s on 4 vCPUs (AMD EPYC).", "r²SCAN single point, 3 runs (9 atoms): from 15 s (280 k-points, light settings) to 20 s (81 k-points, spin-polarised) on 4 vCPUs (AMD EPYC), summing to 54 s.", "r²SCAN single point, 24 runs: from 7 s (9 atoms, 320 k-points, light settings) to 82 s (18 atoms, 400 k-points, spin-polarised) on 16 vCPUs, summing to 8.7 min.", "r²SCAN relaxation, 5 runs (spin-polarised): from 38 s (9 atoms, 320 k-points, 6 steps) to 1.9 min (18 atoms, 400 k-points, 8 steps) on 16 vCPUs (AMD EPYC), summing to 4.6 min.", "r²SCAN single point with band energies, 2 runs (18 atoms, 400 k-points, bands at 241 k-points, spin-polarised): 82 to 92 s each on 16 vCPUs.", "Together these used 4.4 vCPU-hours."]}}